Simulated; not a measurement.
{"formula": "Y6As2TeS3", "space_group": "C2/m", "property": "orbital make-up of the electronic states", "method": {"name": "r²SCAN, with Löwdin's projections of the states", "program": "our DFT code", "known_error": "In our tests on 61 crystals, our DFT code and VASP agreed within 0.05 eV on a centre and 1 point on a share nine times in ten, but another choice of orbitals often changes a share by 10 to 60% of itself, and typically moves a centre by 0.1 eV, or by 0.3 for an early metal's d and 0.7 for a metal's p."}, "notes": ["Our DFT code projects the states on free atoms' orbitals, made orthogonal by Löwdin's method, and our own script averages over energy, so counts and shares are approximate.", "A shell's centre is the mean energy of the middle 80% of its filled states, over all its element's atoms, and its marks are the means around their 10% and 90% points. Its count includes its share of the bonds, so a formally empty shell has one too.", "Energies are from the Fermi level, and states are counted down to −17 eV. A shell may have gaps between its marks, so its centre is a mean and needn't be a level. Weight in a distant band can pull a mark far out, and the centre too.", "Densities of states are of both spins, and are converged to about 5%, except beside narrow peaks and in dips. Those at the Fermi level are averaged over about 0.1 eV, so beside a steep edge they take in its tail.", "The rest of the states lies in shells that aren't named, such as most elements' outer s, or in no orbital, as between the atoms. Most metals' empty p shells aren't projected on, so their neighbours' counts and shares take in part of that weight.", "The d shell of Y is wide enough to take in part of the neighbours' states, so its weight in the filled states and at the Fermi level can be too high.", "These states are calculated without spin–orbit coupling, which would split Te 5p."], "values": {"filled_shells": {"Y 4d": {"electrons_per_atom": 2.1, "centre_eV": null, "lower_mark_eV": null, "upper_mark_eV": -0.4}, "As 4s": {"electrons_per_atom": 1.5, "centre_eV": -11.47, "lower_mark_eV": -11.7, "upper_mark_eV": -11.1}, "As 4p": {"electrons_per_atom": 4.0, "centre_eV": -3.33, "lower_mark_eV": -4.6, "upper_mark_eV": -2.5}, "Te 5s": {"electrons_per_atom": 1.6, "centre_eV": -12.85, "lower_mark_eV": -13.0, "upper_mark_eV": -12.3}, "Te 5p": {"electrons_per_atom": 4.5, "centre_eV": -4.4, "lower_mark_eV": -5.9, "upper_mark_eV": -3.1}, "S 3p": {"electrons_per_atom": 4.7, "centre_eV": -5.45, "lower_mark_eV": -6.3, "upper_mark_eV": -4.2}}, "states_at_the_fermi_level_per_eV_per_atom": 0.32, "mean_states_per_eV_per_atom_in_ranges_from_the_fermi_level": {"−1.5 to 0 eV": 0.22, "−0.3 to 0 eV": 0.29, "0 to 0.3 eV": 0.41, "0 to 1.5 eV": 0.56}, "shares_at_the_fermi_level_percent": {"Y 4d": 82, "As 4p": 4, "S 3p": 4, "Te 5p": 2, "the rest": 7}, "states_at_the_fermi_level_per_eV_per_atom_of_its_element": {"Y 4d": 0.52, "As 4s": 0.003, "As 4p": 0.083, "Te 5s": 0.003, "Te 5p": 0.073, "S 3p": 0.048}}, "structure": {"cell": {"a": 17.65, "b": 4.052, "c": 8.132, "beta": 102.84}, "sites": [["Y", "4i", 0.167, 0, 0.5836], ["Y", "4i", 0.1766, 0, 0.0901], ["Y", "4i", 0.4994, 0, 0.7214], ["As", "4i", 0.3334, 0, 0.6672], ["Te", "2a", 0, 0, 0], ["S", "2c", 0, 0, 0.5], ["S", "4i", 0.3365, 0, 0.1669]], "relaxed_in": "r²SCAN", "starting_structure": "a calculated one from the Alexandria database"}, "ground_state": {"method": "r²SCAN", "program": "our DFT code", "energy_above_hull_meV_per_atom": 40, "magnetic_order": "none"}, "notes_on_the_results": {"notes": ["Part of Y 4d lies far down, among the s bands, which pull its lower mark down to −10.3 eV, and can pull its centre too, which comes out at −3.83 eV, so neither is given as a value.", "Within 1.5 eV of the Fermi level the density of states, per eV and atom and averaged over about 0.1 eV, is highest (0.80) at the upper end of that range. Within 1.5 eV of the Fermi level it is lowest (0.068) at the lower end of that range."]}, "run_times": {"this_property": ["Our DFT code, r²SCAN single point with density of states (12 atoms, 405 k-points, 2,601-point k-mesh for the density of states): 1.7 min on 16 vCPUs (AMD EPYC)."]}}